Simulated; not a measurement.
{"formula": "Ba4Sr2Ca3", "space_group": "C2/m", "property": "Bader charges", "method": {"name": "r²SCAN, with Bader's analysis of the density", "program": "our DFT code", "known_error": "In our tests on over 100 crystals, our DFT code's and VASP's mean charges of an element differed by 0.01 e in the median, and by about 0.3 e at most, in perchlorates, where our DFT code's match a calculation with all the electrons."}, "notes": ["Sites are numbered by element in the order of the structure's list, and are given only where an element's atoms differ by 0.05 e or more.", "A Bader charge is not an oxidation state: in a salt it's usually smaller, and in an alloy it also counts how the atoms share the space.", "Our own script averages the atoms' charges, and gives any maximum of the density on a bond between two like atoms of a non-metal or metalloid to those atoms."], "caution": "Some of these results are doubtful; see the notes after them.", "values": {"mean_charges_e": null}, "structure": {"cell": {"a": 20.891, "b": 4.67, "c": 10.857, "beta": 107.84}, "sites": [["Ba", "4i", 0.2146, 0, 0.3247], ["Ba", "4i", 0.4596, 0, 0.6693], ["Sr", "4i", 0.3395, 0, 0.0192], ["Ca", "2a", 0, 0, 0], ["Ca", "4i", 0.1234, 0, 0.6639]], "relaxed_in": "r²SCAN", "starting_structure": "a calculated one from the Alexandria database"}, "ground_state": {"method": "r²SCAN", "program": "our DFT code", "energy_above_hull_meV_per_atom": 13, "magnetic_order": "ferromagnetic", "kind_of_order_is_decided_in_this_method": false}, "notes_on_the_results": {"notes": ["A run for this analysis departs from the ground state's: a moment differs by 0.30 μB. So one of the two isn't converged, or they are in different states. For that reason its figures, which follow, don't count as the crystal's values.", "Bader charges, in e, as each element's mean: Ba +0.42, Sr +0.47 and Ca −0.87.", "Where an element's atoms differ, their charges by site are: Ba1 +0.35 and Ba2 +0.48.", "The atoms' regions have mean volumes, in Å³, of: Ba 51.5, Sr 45.7 and Ca 68.9.", "The remaining notes are on the crystal's structure and ground state.", "The magnetic order is undecided, since a rougher run with opposed spins, which are slight within the atomic spheres, ended near or below parallel spins and wasn't followed up. DFT often gives a metal weak moments that the real one lacks, so this one's may not be real."]}, "run_times": {"this_property": ["Our DFT code, r²SCAN single point with Bader charges, 2 runs (9 atoms, 192 k-points, spin-polarised): 3.5 to 12 min each on 16 vCPUs (AMD EPYC)."]}}